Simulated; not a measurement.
{"formula": "Mg2SnS4", "space_group": "Pnma", "property": "electric field gradients and quadrupole couplings", "method": {"name": "r²SCAN", "program": "dft", "known_error": "In our tests on 74 crystals, 83 quadrupole couplings of various elements lay typically 10% from the measured ones, and within 25% four times in five, though small ones can be far off."}, "notes": ["The gradients are for atoms at rest. Vzz is the tensor's principal value of largest size. A coupling is the size of eQVzz/h, for the isotope's tabulated quadrupole moment Q (Stone, IAEA, INDC(NDS)-0833, 2021). A site's number counts its element's sites in the structure's order.", "Spin–orbit coupling is left out, which can move the gradients at and beside Sn. In our tests it moved some heavy elements' by next to nothing, and Bi's in Bi₂Se₃ by over half.", "The remaining notes are on the crystal's structure and ground state.", "The gap in r²SCAN is typically 20 to 30% too narrow, by our tests."], "structure": {"cell": {"a": 13.011, "b": 7.541, "c": 6.242}, "sites": [["Mg", "4a", 0, 0, 0], ["Mg", "4c", 0.2306, 0.25, 0.4987], ["Sn", "4c", 0.41, 0.25, 0.9247], ["S", "4c", 0.0752, 0.25, 0.7511], ["S", "4c", 0.4078, 0.25, 0.3036], ["S", "8d", 0.1683, 0.5041, 0.2428]], "relaxed_in": "r²SCAN", "starting_structure": "a calculated one from the Materials Project"}, "values": {"sites": {"Mg1": {"Vzz_1e21_V_per_m2": -0.48, "asymmetry": 0.39, "Vzz_axis": "towards a neighbouring S", "isotope": "25Mg", "quadrupole_coupling_size_MHz": 2.32, "highest_NQR_line_MHz": 0.678}, "Mg2": {"Vzz_1e21_V_per_m2": -0.48, "asymmetry": 0.54, "Vzz_axis": "towards a neighbouring S", "isotope": "25Mg", "quadrupole_coupling_size_MHz": 2.29, "highest_NQR_line_MHz": 0.655}, "Sn": {"Vzz_1e21_V_per_m2": -3.75, "asymmetry": 0.72}, "S1": {"Vzz_1e21_V_per_m2": 12.0, "asymmetry": 0.33, "isotope": "33S", "quadrupole_coupling_size_MHz": 20.2, "highest_NQR_line_MHz": 10.3}, "S2": {"Vzz_1e21_V_per_m2": 15.5, "asymmetry": 0.1, "isotope": "33S", "quadrupole_coupling_size_MHz": 26.0, "highest_NQR_line_MHz": 13.0}, "S3": {"Vzz_1e21_V_per_m2": 12.5, "asymmetry": 0.2, "isotope": "33S", "quadrupole_coupling_size_MHz": 20.9, "highest_NQR_line_MHz": 10.5}}}, "ground_state": {"method": "r²SCAN", "program": "dft", "energy_above_hull_meV_per_atom": 10, "magnetic_order": "none"}, "run_times": {"this_property": ["r²SCAN single point with electric field gradients (28 atoms, 64 k-points): 10 s on 16 vCPUs (AMD EPYC)."]}}